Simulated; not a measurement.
{"formula": "EuTiO3", "space_group": "I4/mcm", "property": "plasma frequency and Fermi velocity", "method": {"name": "r²SCAN", "program": "The DFT code and BoltzTraP2 26.3.1", "known_error": "In our tests on 28 metals, its plasma frequencies missed the measured ones by 13% in the median and were mostly too high, most of all in the magnets Fe and FeSn, at 1.7 and 2.6 times the measured."}, "notes": ["BoltzTraP2 interpolated the bands from 405 irreducible k-points. The sums over the Fermi surface are at 300 K, without spin–orbit coupling. The plasma frequency is Drude's, unscreened. All electrons are taken to have one mean free path λ, which isn't calculated. Correlations that make electrons heavier are left out.", "r²SCAN puts europium's filled 4f states too high, so the real crystal may be a semiconductor, with no Fermi surface.", "These are the figures of the magnetic order that is given, and can change much with that order.", "The remaining notes are on the crystal's structure and ground state.", "r²SCAN can make the volume of a compound of divalent Eu 5% too small.", "r²SCAN can choose the wrong magnetic order in a metal."], "caution": "Some of these results are doubtful; see the notes after them.", "values": {"plasma_frequency_eV": 0.58, "rms_fermi_velocity_1e5_m_per_s": 0.96, "resistivity_times_mean_free_path_1e-16_ohm_m2": 194}, "structure": {"cell": {"a": 5.473, "c": 7.869}, "sites": [["Eu", "4b", 0, 0.5, 0.25], ["Ti", "4c", 0, 0, 0], ["O", "4a", 0, 0, 0.25], ["O", "8h", 0.2073, 0.7073, 0]], "relaxed_in": "r²SCAN", "starting_structure": "a calculated one from the Materials Project"}, "ground_state": {"method": "r²SCAN", "program": "dft", "energy_above_hull_meV_per_atom": 0, "magnetic_order": "antiferromagnetic"}, "notes_on_the_results": {"notes": ["On their own k-mesh, these sums have 0.17 states per eV and atom at the Fermi level.", "The resistivity times λ is 194 × 10⁻¹⁶ Ω m² in the ab plane and 195 along c, with a harmonic mean of 194.", "In this method it has few carriers, whose number rests on a slight overlap of the bands, so these figures are only rough.", "The remaining notes are on the crystal's structure and ground state.", "r²SCAN puts europium's filled 4f states too high, which often closes a gap. In that functional the crystal's electrons nearly fill whole bands, so the real one may well be a semiconductor."]}, "run_times": {"this_property": ["r²SCAN single point with band energies, 5 runs (10 atoms, 9×9×9 k-mesh, spin-polarised): from 17 s (bands at 66 k-points) to 45 s (bands at 320 k-points) on 16 vCPUs (AMD EPYC), summing to 2.4 min.", "BoltzTraP2, band interpolation and Boltzmann transport, 3 runs (10 atoms, 20 bands): from 14 s (66 irreducible k-points) to 16 s (405 irreducible k-points) on 4 vCPUs (AMD EPYC), summing to 44 s.", "Together these used 41 vCPU-minutes."]}}